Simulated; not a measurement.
{"series": "Selective deposition: HfCl₄ [hafnium tetrachloride], after each inhibitor, on two surfaces. The first is Si(100)-(2×1), with one H on each dimer atom, and the second is amorphous SiO₂ with 4.1 OH per nm²", "what_changes": "the inhibitor", "about": "These values are gathered from the members' own records, and the series may have further members that aren't given here. A pair of members is compared in the methods that have both. The methods disagree on it if two put it in opposite orders, each by more than any stated margin, and it's otherwise too close to tell if one is within that margin. Signs are counted likewise. A percentage is null where the mean size is within the margin. Agreement between methods doesn't show that they're right.", "quantities": [{"quantity": "the inhibitor's binding energy on the first clean surface less that on the second, in eV, which is negative where the first binds it more strongly", "methods_and_checks": ["Plane-wave PAW DFT, on periodic slabs. Learned potentials quenched any glass and proposed the poses and paths, and r²SCAN+rVV10 refined the lowest, so it gives the structures, bond lengths and charges. The other functionals' energies are single points on those structures, with hybrids only where the slab has a gap. A lower pose or path may exist, and only a few sorts of first reaction were searched. This method's transition states missed our check against measurements: r²SCAN+rVV10 put 18 of 19, mostly of small molecules on silicon and metals, lower against the gas than experiments do, and was off by 0.38 eV on average (76% of their mean size, or 3.7 decades in a rate at 250 °C), and rev-vdW-DF2 by 0.30 eV (59%). A second check judged r²SCAN+rVV10's mean errors by pass marks that we fixed beforehand. Its measurements are mostly of small molecules, and its desorptions mostly of weakly bound ones, near 200 K. The 55 free-energy barriers to desorption from metals were 22% off, mostly too high, which passes, but is no better than guessing one value for all (rev-vdW-DF2 was 30% off, mostly too low, and misses). Without Au and Ag r²SCAN+rVV10's error is 32%, which would miss. The 31 on bare oxides and graphite were 18% off, which passes (rev-vdW-DF2 was 29% off, and misses). The 20 prefactors of desorption were 1.5 decades off, mostly too high, which only just passes, but is no better than guessing one value for all. The 16 free-energy barriers to a first reaction on metals were 26% off, mostly too low, which misses (rev-vdW-DF2 was 26% off, mostly too low, and misses). The 14 free-energy barriers to a layer's decomposition on metals were 51% off, mostly too high, which misses, and is no better than guessing one value for all (rev-vdW-DF2 was 50% off, and misses). The worst was four times too high, in a perfect layer that left its fragments no free site, and 3 more layers gave no value. The 10 chances that a precursor reacts at a collision were 4.2 decades off, too high in 8, which misses, and is no better than guessing one value for all (rev-vdW-DF2 was 4.0 decades off, too high in 8, and misses). About half of those references are our estimates from the dose that saturates a face, whereas the calculation is for its best site. The 12 chances that H₂ or CH₄ reacts at a collision with a metal were 1.6 decades off, too high in 12, which passes (rev-vdW-DF2 was 1.0 decades off, too high in 10, and passes). The 43 full layers' densities were 27% off, which misses. On metals the outcome was right for 42 of 43 molecules that react on heating, and 18 of 27 that leave whole, which misses. Another 5 of its slowest cases hadn't ended. No rate was checked for a precursor of Mo, Ru or Hf, on a native oxide, or for any precursor on a layer. These are calculated steps on ideal slabs, and no forecast of whether or where a film grows, even where the methods agree. A rule that we built on such steps called 22 of 50 published cases of selective deposition rightly (44%), where always saying “no selectivity” gets 25. Our H-terminated Si(100) is taken to keep all its H, but a dimer's loss of H₂ costs only 2.2 eV on average in r²SCAN+rVV10. So a hot face has some bare dimers, whose reactions are left out, and can outweigh those that are given."], "members": [{"member": "AcOH [acetic acid]", "r²SCAN+rVV10": 0.74, "rev-vdW-DF2": 0.73, "optB88-vdW": 0.77, "HSE06-D3(BJ)": 0.75, "ωB97M-V": 0.63}, {"member": "BuPO₃H₂ [butylphosphonic acid]", "r²SCAN+rVV10": 0.96, "rev-vdW-DF2": 0.87, "optB88-vdW": 0.9, "HSE06-D3(BJ)": 0.9, "ωB97M-V": 0.78}, {"member": "Si(nPr)(OMe)₃ [trimethoxy(propyl)silane]", "r²SCAN+rVV10": 0.94, "rev-vdW-DF2": 0.85, "optB88-vdW": 0.99, "HSE06-D3(BJ)": 0.91, "ωB97M-V": 0.86}, {"member": "SiMe₃(NMe₂) [(dimethylamino)trimethylsilane]", "r²SCAN+rVV10": 0.64, "rev-vdW-DF2": 0.61, "optB88-vdW": 0.69, "HSE06-D3(BJ)": 0.63, "ωB97M-V": 0.53}, {"member": "butanal", "r²SCAN+rVV10": 0.84, "rev-vdW-DF2": 0.81, "optB88-vdW": 0.9, "HSE06-D3(BJ)": 0.84, "ωB97M-V": 0.75}], "agreement": {"margin": 0.05, "all methods": {"on_each_member's_sign": {"agree": 5, "disagree": 0}, "on_each_pair's_order": {"agree": 7, "disagree": 0, "too_close_to_tell": 3}}, "rev-vdW-DF2 against r²SCAN+rVV10": {"on_each_member's_sign": {"agree": 5, "disagree": 0}, "on_each_pair's_order": {"agree": 8, "disagree": 0, "too_close_to_tell": 2}, "mean_difference": -0.05, "mean_absolute_difference_as_percent_of_the_mean_size": 6.1, "mean_absolute_difference_in_changes_between_members_as_percent_of_their_mean_size": 26.2}, "optB88-vdW against r²SCAN+rVV10": {"on_each_member's_sign": {"agree": 5, "disagree": 0}, "on_each_pair's_order": {"agree": 8, "disagree": 0, "too_close_to_tell": 2}, "mean_difference": 0.026, "mean_absolute_difference_as_percent_of_the_mean_size": 6.1, "mean_absolute_difference_in_changes_between_members_as_percent_of_their_mean_size": 31.0}, "HSE06-D3(BJ) against r²SCAN+rVV10": {"on_each_member's_sign": {"agree": 5, "disagree": 0}, "on_each_pair's_order": {"agree": 9, "disagree": 0, "too_close_to_tell": 1}, "mean_difference": -0.018, "mean_absolute_difference_as_percent_of_the_mean_size": 2.7, "mean_absolute_difference_in_changes_between_members_as_percent_of_their_mean_size": 20.2}, "ωB97M-V against r²SCAN+rVV10": {"on_each_member's_sign": {"agree": 5, "disagree": 0}, "on_each_pair's_order": {"agree": 8, "disagree": 0, "too_close_to_tell": 2}, "mean_difference": -0.114, "mean_absolute_difference_as_percent_of_the_mean_size": 13.8, "mean_absolute_difference_in_changes_between_members_as_percent_of_their_mean_size": 26.2}}}]}